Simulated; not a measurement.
{"formula": "Mn2F7", "space_group": "C2/m", "property": "magnetic ground state among collinear orders", "method": {"name": "r²SCAN+U (U = 1.7 eV on Mn)", "program": "dft", "known_error": "On oxides and halides with a U in our tests, it told rightly whether a magnet has a net moment or is an antiferromagnet in 158 of 184, missed measured ordered moments by 0.3 μB on average, and gave an order to 10 of 11 that really have none. Its competing phases and elements may have used any of our builds. Put on one zero, their energies agreed within 0.13 meV per atom in nine of ten, but about one magnetic run in fifty ended in another state."}, "notes": ["The moments are spins alone, and a site's is that within a sphere whose radius is about 0.4 of its atom's shortest bond.", "A label such as Mn3 counts that element's sites, in the structure's order.", "In our tests on five chlorides and bromides, the gap in r²SCAN with a U was up to 1.5 eV too narrow. We have tested no fluoride, whose gap may be several eV too narrow.", "With a U, an order of the d orbitals can distort a crystal far more than it really does."], "caution": "Some of these results are doubtful; see the notes after them.", "structure": {"cell": {"a": 9.469, "b": 10.442, "c": 6.3, "beta": 129.83}, "sites": [["Mn", "2a", 0, 0, 0], ["Mn", "2d", 0, 0.5, 0.5], ["Mn", "4e", 0.25, 0.25, 0], ["F", "4i", 0.2648, 0, 0.3697], ["F", "8j", 0.0676, 0.1243, 0.8645], ["F", "8j", 0.0705, 0.371, 0.786], ["F", "8j", 0.2496, 0.2177, 0.7275]], "relaxed_in": "r²SCAN+U (U = 1.7 eV on Mn)", "starting_structure": "a guess, made by putting other elements into another crystal's structure, and relaxing or resizing it with learned potentials"}, "values": {"magnetic_order": "ferromagnetic", "kind_of_order_is_decided_in_this_method": true, "net_moment_μB_per_formula_unit": 7.0, "magnetisation_T": 0.68, "site_moments_μB": {"Mn3": 2.45, "Mn2": 3.26, "Mn1": 3.32, "F1": 0.05, "F4": 0.08}, "list_of_orders_from_another_structure_or_filling": [{"order": "parallel spins", "energy_meV_per_magnetic_atom": 0}, {"order": "spins opposed in none of the Mn–Mn pairs at 3.50 Å, none at 3.56 Å, half at 3.61 Å and half at 4.78 Å", "energy_meV_per_magnetic_atom": 4.0}, {"order": "spins opposed in half of the Mn–Mn pairs at 3.50 Å, none at 3.56 Å, none at 3.61 Å and half at 4.78 Å", "energy_meV_per_magnetic_atom": 6.4}, {"order": "spins opposed in none of the Mn–Mn pairs at 3.50 Å, none at 3.56 Å, all at 3.61 Å and all at 4.78 Å", "energy_meV_per_magnetic_atom": 8.6}, {"order": "spins opposed in half of the Mn–Mn pairs at 3.50 Å, all at 3.56 Å, half at 3.61 Å and all at 4.78 Å", "energy_meV_per_magnetic_atom": 27}]}, "ground_state": {"method": "r²SCAN+U", "program": "dft", "energy_above_hull_meV_per_atom": 30}, "notes_on_the_results": {"notes": ["By their coarse meshes of k-points, the list's energies can be several meV off.", "The runs in the list of orders had another structure, spin state or filling of the orbitals than the ground state, so their energies don't measure the coupling of its spins.", "The crystal's relaxation began in space group Imma with 18 atoms in the primitive cell, and didn't keep that symmetry.", "Another structure of this formula, one from the Materials Project in space group P2_1, lies 9 meV per atom below the crystal.", "This is the lowest state found from 14 collinear starts. The list's distances and energies, per Mn, are from rougher runs with fewer k-points, on the structure to which parallel spins first relaxed. With the two compared states relaxed and with the full k-points, the best other state (spins opposed in none of the pairs at 3.50 Å, none at 3.56 Å, all at 3.61 Å and all at 4.78 Å) lies 5.5 meV per Mn higher. The list leaves out further states, from +10.3 up.", "Parallel spins gain 53 meV per Mn by a distortion that changes the crystal's symmetry, to which an opposed order led, and the comparison allows for that.", "The electrons with a U may settle in several states, and this is the lowest that a search found in this cell. The orbitals with a U have less symmetry than the starting structure, and the atoms were free to follow."]}}